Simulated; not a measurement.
{"formula": "RbH2BrF8", "space_group": "C2/m", "property": "band gap", "method": {"name": "HSE06, without phonons or spin–orbit coupling, but for the values that name the coupling", "program": "dft"}, "notes": ["HSE06's band edges were sought on its k-mesh, at points where the ground state's bands lie at or near their edges, and where its own levels pointed to a narrower gap. So a place that symmetry doesn't fix is usually taken from those bands, and is only rough.", "The change that spin–orbit coupling makes to the gap is from HSE06 made self-consistent with it.", "Coordinates of k are in the reciprocal axes of the conventional cell."], "values": {"band_gap_eV": 5.06, "gap_type": "indirect", "valence_top_at": "near k = (0, 0.54, 0.5)", "conduction_bottom_at": "Γ", "least_direct_gap_eV": 5.1, "least_direct_gap_at": "zone-boundary point k = (0.5, 0.5, −0.5)", "band_gap_with_spin_orbit_eV": 4.92, "conduction_bottom_with_spin_orbit_at": "zone-boundary point k = (0, 0, 0.5)", "least_direct_gap_with_spin_orbit_eV": 4.96}, "structure": {"cell": {"a": 8.747, "b": 5.475, "c": 7.897, "beta": 102.25}, "sites": [["Rb", "2a", 0, 0, 0], ["H", "4i", 0.2985, 0, 0.763], ["Br", "2c", 0, 0, 0.5], ["F", "4i", 0.2219, 0, 0.5534], ["F", "4i", 0.3182, 0, 0.8859], ["F", "8j", 0.0029, 0.2367, 0.6718]], "relaxed_in": "r²SCAN", "starting_structure": "a calculated one from the Alexandria database"}, "ground_state": {"method": "r²SCAN", "program": "dft", "energy_above_hull_meV_per_atom": 39, "band_gap_eV": 4.11, "magnetic_order": "none"}, "notes_on_the_results": {"on_the_method": {"known_error": "In our tests on ten ionic halides to which it gave 4 to 6 eV, HSE06 was 1.1 to 2.6 eV narrower than the measured band gap."}}, "run_times": {"this_property": ["HSE06 single point with band energies (12 atoms, 30 k-points, bands at 5 k-points): 18 s on 16 vCPUs (Intel Xeon).", "r²SCAN+SOC single point with band energies (12 atoms, 36 k-points, with a search for the band edges over many further k-points): 5 s on 16 vCPUs (AMD EPYC).", "HSE06+SOC single point with band energies (12 atoms, 30 k-points, bands at 3 k-points): 26 s on 16 vCPUs (AMD EPYC).", "Together these used 13 vCPU-minutes."]}}